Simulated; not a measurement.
{"formula": "Ca2ZnZrS5", "space_group": "Cmc2_1", "property": "large polarons", "method": {"name": "r²SCAN, by Fröhlich's model and Feynman's solution of it, from the band masses, the Born charges and the vibrations at Γ", "program": "dft", "known_error": "In our tests on six simple semiconductors and halides, the electrons' coupling lay within 20% of the value that follows from measurements in five (listed by Devreese, arXiv:cond-mat/0004497) and was half of it in CuCl (whose measured phonon we took from memory), and holes, edges of d or f bands and compounds of Pb, Bi or Po weren't tested."}, "notes": ["Masses are in electron masses, at the polar phonons' energy from each band edge, and α is the Fröhlich coupling. The model leaves out short-range forces, which can trap a carrier whatever its α.", "Here k is in the reciprocal vectors of the cell that is given.", "The remaining notes are on the crystal's structure and ground state.", "The gap in r²SCAN is typically 20 to 30% too narrow, by our tests."], "caution": "Some of these results are doubtful; see the notes after them.", "structure": {"cell": {"a": 3.806, "b": 16.546, "c": 12.283}, "sites": [["Ca", "4a", 0, 0.095, 0], ["Ca", "4a", 0, 0.1248, 0.3507], ["Zn", "4a", 0, 0.4417, 0.2229], ["Zr", "4a", 0, 0.2161, 0.639], ["S", "4a", 0, 0.0597, 0.615], ["S", "4a", 0, 0.2769, 0.9939], ["S", "4a", 0, 0.2973, 0.2792], ["S", "4a", 0, 0.3661, 0.6639], ["S", "4a", 0, 0.4998, 0.3887]], "relaxed_in": "r²SCAN", "starting_structure": "a calculated one from the Alexandria database"}, "values": {"electron_frohlich_coupling": 2.15, "electron_polaron_binding_meV": 75, "electron_polaron_mass_m_e": 1.1, "hole_frohlich_coupling": 1.88, "hole_polaron_binding_meV": 66, "hole_polaron_mass_m_e": 0.87, "mean_longitudinal_polar_phonon_meV": 34}, "ground_state": {"method": "r²SCAN", "program": "dft", "energy_above_hull_meV_per_atom": 60, "magnetic_order": "none"}, "notes_on_the_results": {"notes": ["ε∞ is 6.32 and ε₀ is 24.4, and 1/ε∞ − 1/ε₀, as a mean over directions, is 0.116. The longitudinal polar modes that screen most lie between 19 and 45 meV.", "Electrons, at the zone-boundary point k = (0, 1, 0): the conductivity mass is 0.57, and α uses ⟨√m⟩² = 0.82. Summed over the polar modes, α is 2.15, and with a mean phonon of 34 meV the length √(ħ/2mω) is 11.7 Å. The polaron is bound by 74.6 meV, and its mass is 1.1. With the band's anisotropy, the coupling is taken to add to the polaron's mass as α = 3.11 would in a round band. By direction and band, the masses run from about 0.23 to 4.1 or more, so one mass stands for them only roughly.", "Holes, at Γ: the conductivity mass is 0.56, and α uses ⟨√m⟩² = 0.64. Summed over the polar modes, α is 1.88, and with a mean phonon of 34 meV the length √(ħ/2mω) is 13.2 Å. The polaron is bound by 66.1 meV, and its mass is 0.87. With the band's anisotropy, the coupling is taken to add to the polaron's mass as α = 2.27 would in a round band. By direction and band, the masses run from about 0.28 to 1.2 or more, so one mass stands for them only roughly.", "With so narrow a calculated gap, ε∞ and a light band's mass can be far off, and the polarons' values with them."]}, "run_times": {"this_property": ["r²SCAN DFPT Γ-point phonons, permittivity and Born charges with their ground state (18 atoms, 81 k-points, 192-point k-mesh for the density and further k-points of its own for the field's response): 1.8 min on 16 vCPUs (AMD EPYC).", "r²SCAN single point with band energies, 2 runs (18 atoms, 24 k-points, bands at 56 k-points): 10 to 19 s each on 16 vCPUs.", "Together these used 36 vCPU-minutes."]}}